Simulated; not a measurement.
{"title": "Al dissolved in WSi₂", "series": ["Al in silicides, between the sites", "Al in silicides, on a metal's site", "Al in silicides, on a non-metal's site", "Guests in WSi₂, between the sites", "Guests in WSi₂, on the Si site", "Guests in WSi₂, on the W site"], "method": "Plane-wave PAW DFT in our DFT code, in a neutral periodic cell of the ideal crystal, of fixed size, at 0 K, with no zero-point energy or spin–orbit coupling. The learned potential PET-OMat-S 1.0 proposed starting structures, and gives none of the values. r²SCAN relaxed them with quicker settings: a 2×2×2 k-mesh, a smearing of 0.2 eV, coarser grids, larger cores for a host's late metals, and plane waves that fade out around 390 eV. r²SCAN's energies are single points at those structures, on a 5×5×5 mesh (interpolated from a coarser one) with that cutoff at 390 eV and a search for lower electronic and magnetic states, and are extrapolated from a smearing of 0.1 eV to none. PBEsol, RPBE and optB86b-vdW gave single points on the coarse mesh, with spin only where r²SCAN has moments and with those structures stretched to each one's own lattice, and take r²SCAN's correction for the mesh.", "definitions": "A solution energy is that of putting one guest atom in the crystal, and is positive where that costs energy. The guest comes from face-centred cubic Al. A removed host atom goes to a reservoir at either of two limits. Each is where the host meets that pure element (body-centred cubic W; diamond-cubic Si) or, if that comes first, where the other element's vacancies cost nothing. Each method has its own limits, which are named as in r²SCAN. These are outer bounds, which ignore antisites, the host's other compounds and any that the guest would form. A relaxation volume is by how much the defect would swell the crystal at a fixed shape (which the bulk modulus also assumes), from the cell's pressure. The strain energy is roughly what that swelling would take off the solution energy, and hasn't been taken off. A route's highest saddle includes the making of any vacancy, and so is its activation energy in equilibrium, along its easiest direction. Routes and sites that aren't listed aren't compared, and may be lower.", "known_errors": "These solution energies haven't been checked against measurements. Interstitials' barriers in compounds haven't been checked against measurements. In compounds, activation energies were on average 51% off the measured ones, and 9 of 10 were too high. That misses our mark for the values. In tests, a final mesh 1.6 times as dense moved 9 solution energies by 0.03 eV on average (0.9% of their size, and 0.06 eV at most). Cells of twice the size moved 15 solution energies by 0.05 eV on average (1.4% of their size, and 0.19 eV at most). VASP in our DFT code's place moved 9 solution energies by 0.01 eV on average (0.3% of their size, and 0.03 eV at most).", "doubts": ["Some of these results are doubtful; see the notes after them."], "host": {"name": "WSi₂", "structure": "tetragonal MoSi₂ type", "space_group": "I4/mmm (139)", "r²SCAN lattice constants, Å": [3.212, 3.212, 7.804], "r²SCAN bulk modulus, GPa": 234, "supercell": "192 sites, at least 15.03 Å from their images", "formation energy, eV per atom": {"r²SCAN": -0.31, "PBEsol": -0.45, "RPBE": -0.3, "optB86b-vdW": -0.31}, "r²SCAN mean Bader charges, e": {"W": 0.09, "Si": -0.04}, "r²SCAN chemical potentials, in eV from the pure elements'": {"W-rich": {"W": 0.0, "Si": -0.47}, "Si-rich": {"W": -0.94, "Si": 0.0}}}, "sites": {"on the W site": {"solution energy, eV": {"against pure W": {"r²SCAN": 3.44, "PBEsol": 3.24, "RPBE": 3.09, "optB86b-vdW": 3.14}, "W-rich": {"r²SCAN": 3.44, "PBEsol": 3.24, "RPBE": 3.09, "optB86b-vdW": 3.14}, "Si-rich": {"r²SCAN": 2.51, "PBEsol": 1.91, "RPBE": 2.18, "optB86b-vdW": 2.22}}, "agreement": "r²SCAN, PBEsol, RPBE and optB86b-vdW put its value against pure W from 3.09 to 3.44 eV, a spread of 10% of r²SCAN's value.", "in r²SCAN": {"guest's nearest atoms' distances, Å": {"Si": [2.63, 2.63, 2.67, 2.67, 2.67, 2.67, 2.67, 2.67, 2.67, 2.67], "W": [3.18, 3.18, 3.18, 3.19]}, "guest's Bader charge, e": 2.13, "guest's Bader volume, Å³": 5.1, "guest's moment, μB": 0.0, "relaxation volume, Å³": 3.2, "those distances in the perfect crystal, Å": {"Si": [2.61, 2.61, 2.61, 2.61, 2.61, 2.61, 2.61, 2.61, 2.61, 2.61], "W": [3.21, 3.21, 3.21, 3.21]}, "guest's distance from the site, Å": 0.0, "largest move of a host atom, Å": 0.07, "strain energy of the fixed cell, eV": 0.0, "atoms around the guest (x y z from it, Å)": "Si 0.00 0.00 2.63; Si 0.00 0.00 -2.63; Si -1.65 -1.65 1.29; Si -1.65 -1.65 -1.29; Si -1.65 1.66 1.29; Si -1.65 1.66 -1.29; Si 1.66 -1.65 1.29; Si 1.66 -1.65 -1.29; Si 1.66 1.65 -1.29; Si 1.66 1.65 1.29; W -3.18 0.00 0.00; W 0.00 -3.18 0.00; W 0.00 3.18 0.00; W 3.19 0.00 0.00"}}, "on the Si site": {"solution energy, eV": {"against pure Si": {"r²SCAN": -0.12, "PBEsol": 0.15, "RPBE": -0.07, "optB86b-vdW": -0.08}, "W-rich": {"r²SCAN": -0.59, "PBEsol": -0.52, "RPBE": -0.52, "optB86b-vdW": -0.54}, "Si-rich": {"r²SCAN": -0.12, "PBEsol": 0.15, "RPBE": -0.07, "optB86b-vdW": -0.08}}, "agreement": "r²SCAN, PBEsol, RPBE and optB86b-vdW put its value against pure Si from -0.12 to 0.15 eV, a spread of 225% of r²SCAN's value, and differ on its sign.", "in r²SCAN": {"guest's nearest atoms' distances, Å": {"Si": [2.57, 2.61, 2.61, 2.61, 2.62, 3.19, 3.19, 3.19, 3.19], "W": [2.63, 2.66, 2.66, 2.67, 2.67]}, "guest's Bader charge, e": 2.07, "guest's Bader volume, Å³": 4.8, "guest's moment, μB": 0.0, "relaxation volume, Å³": 2.1, "those distances in the perfect crystal, Å": {"Si": [2.58, 2.63, 2.63, 2.63, 2.63, 3.21, 3.21, 3.21, 3.21], "W": [2.61, 2.61, 2.61, 2.61, 2.61]}, "guest's distance from the site, Å": 0.02, "largest move of a host atom, Å": 0.04, "strain energy of the fixed cell, eV": 0.0, "atoms around the guest (x y z from it, Å)": "Si 0.00 0.00 2.57; Si -1.60 -1.60 -1.31; Si 1.60 -1.60 -1.31; Si 1.60 1.60 -1.31; Si -1.60 1.60 -1.31; W 0.00 0.00 -2.63; W -1.63 -1.63 1.33; W -1.63 1.63 1.33; W 1.63 -1.63 1.33; W 1.63 1.63 1.33; Si 3.19 0.00 0.03; Si 0.00 -3.19 0.02; Si 0.00 3.19 0.02; Si -3.19 0.00 0.02"}}, "added, as an interstitial": {"solution energy, eV": {"r²SCAN": 5.85, "PBEsol": 5.97, "RPBE": 5.67, "optB86b-vdW": 5.65}, "agreement": "r²SCAN, PBEsol, RPBE and optB86b-vdW put it from 5.65 to 5.97 eV, a spread of 5% of r²SCAN's value.", "in r²SCAN": {"form": "The guest is on a site of Si, 0.1 Å from its centre. An atom of Si (3.7 Å from the guest) lies off the sites, 2.18 Å from an atom of Si.", "guest's nearest atoms' distances, Å": {"Si": [2.49, 2.55, 2.58, 2.63, 2.68, 3.14, 3.14], "W": [2.59, 2.66, 2.66, 2.68, 2.71]}, "guest's moment, μB": 0.0, "relaxation volume, Å³": 20.8, "atoms around the guest (x y z from it, Å)": "Si 1.20 1.68 -1.39; Si 0.05 0.07 2.55; Si -1.57 -1.55 -1.34; W -1.58 -1.57 1.31; Si 1.60 -1.58 -1.37; W 1.65 -1.60 1.33; W -1.57 1.71 1.30; Si -1.60 1.68 -1.33; W 0.02 0.04 -2.68; W 1.68 1.71 1.27; Si 0.04 -3.14 0.00; Si -3.14 0.07 0.00; Si 3.24 -0.37 0.05; Si 0.00 3.34 0.02", "strain energy of the fixed cell, eV": 0.12}}}, "compared": {"W-rich": {"lowest of these sites": {"r²SCAN": "Si site", "PBEsol": "Si site", "RPBE": "Si site", "optB86b-vdW": "Si site"}, "each route's highest saddle over the guest on its lowest site, eV": {"as an interstitial": {"r²SCAN": 7.44, "PBEsol": 7.4, "RPBE": 7.09, "optB86b-vdW": 7.05}, "by Si vacancies": {"PBEsol": 2.44, "RPBE": 2.1, "optB86b-vdW": 2.23}}, "lowest of these routes": {"r²SCAN": "by Si vacancies", "PBEsol": "by Si vacancies", "RPBE": "by Si vacancies", "optB86b-vdW": "by Si vacancies"}}, "Si-rich": {"lowest of these sites": {"r²SCAN": "Si site", "PBEsol": "Si site", "RPBE": "Si site", "optB86b-vdW": "Si site"}, "each route's highest saddle over the guest on its lowest site, eV": {"as an interstitial": {"r²SCAN": 6.97, "PBEsol": 6.73, "RPBE": 6.64, "optB86b-vdW": 6.59}, "by Si vacancies": {"r²SCAN": 2.89, "PBEsol": 3.11, "RPBE": 2.56, "optB86b-vdW": 2.69}}, "lowest of these routes": {"r²SCAN": "by Si vacancies", "PBEsol": "by Si vacancies", "RPBE": "by Si vacancies", "optB86b-vdW": "by Si vacancies"}}}, "notes_on_the_results": {"doubts": ["In r²SCAN the guest and a vacancy on the Si sites still repel by 0.26 eV when 4.51 Å apart. If that comes from the cell's size, that site's solution, binding and activation energies are off by up to as much.", "The route as an interstitial has doubts, which its own record lists.", "The route by Si vacancies has doubts, which its own record lists."]}, "run_times": ["r²SCAN relaxation of the perfect supercell, in our DFT code (192 atoms): 130 s on 16 vCPUs (AMD EPYC).", "r²SCAN single points at the full cutoff, on the fine mesh with a search for lower electronic states, and on the coarse mesh, in our DFT code, 7 runs (192 to 193 atoms): 594 to 1,232 s each on 32 vCPUs (AMD EPYC, Intel Xeon).", "single points in PBEsol, RPBE, optB86b-vdW, in our DFT code, 4 runs (192 to 193 atoms): 189 to 1,797 s each on 8 vCPUs (AMD EPYC, Intel Xeon).", "relaxations of a reference crystal or molecule in each functional, in our DFT code, 8 runs (1 to 8 atoms): 4 to 53 s each on 8 vCPUs (AMD EPYC).", "a search for single sites' forms with the learned potential PET-OMat-S 1.0, which only proposes structures, 2 runs (192 atoms): 52 to 57 s each on 4 vCPUs (Intel Xeon).", "r²SCAN relaxations of one site, in our DFT code, 2 runs (192 atoms): 172 to 199 s each on 8 vCPUs (AMD EPYC).", "a search for forms and paths with the learned potential PET-OMat-S 1.0, which only proposes structures (193 atoms): 1,348 s on 8 vCPUs (AMD EPYC).", "a stretch of the search for the lowest path, which is many r²SCAN relaxations and elastic bands, in our DFT code, 3 runs (193 atoms): 2,574 to 3,635 s each on 16 vCPUs (AMD EPYC, Intel Xeon)."]}